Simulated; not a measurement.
{"formula": "MgGeTeO6", "space_group": "P-31c", "property": "point defect", "of": {"defect": "Mg vacancy"}, "method": {"name": "r²SCAN supercell at one k-point, searched from several starting structures in PBEsol, corrected for its size, and set against HSE06's band edges", "program": "VASP 6.6.1, with our DFT code for the band edges and the permittivity, and pydefect 0.10.1 for the correction", "known_error": "This sort of defect wasn't checked systematically, but donors' levels deeper than 0.1 eV were 0.4 eV from measured ones on average, and anion vacancies' 0.6 eV, and localised holes were up to 0.8 eV too deep; formation energies were 0.5 eV off for Schottky and Frenkel pairs, nearly all in halides, and a like calculation of neutral oxygen vacancies was 0.8 eV off."}, "notes": ["Charges from +4 to −2 were calculated, in a supercell of 72 atoms whose images lie 9.9 Å apart. There, at one mean-value k-point, away from Γ, VASP relaxed 48 defect structures with PBEsol, and then, with r²SCAN, the best at each charge that the defect held. A relaxation stops, often at its first step in the second functional, once it is predicted to gain under 4 meV more in the first or 8 meV in the second, and that gain is counted. One that runs out of steps may have up to 50 meV left. The size correction (after Kumagai and Oba) uses a static permittivity of 7.8 to 10.6 by axis.", "At a charge of 0 or above, the vacancy's holes can bond the anions around it in many ways. So further starting structures brought those anions together, or moved one towards the empty site. The most promising new structures, if any, were also relaxed in r²SCAN, and count where it finds them clearly lower. A still lower one isn't ruled out.", "Each charge's spin was chosen at a k-point that splits degenerate levels, and in PBEsol unless another came close there, so a higher one may be the true one. Only the nearest neighbours are listed, so longer bonds may be left out. HSE06 often makes so wide a gap too narrow, by a few tenths of an eV or, in the widest, by over 2 eV, so levels may lie further from one edge or both than is given, and one just inside the true gap may be missed. The edges' error also passes into the formation energies of charged states, and of those with a shallow or localised carrier.", "The remaining notes are on the crystal's structure and ground state.", "The gap in r²SCAN is typically 20 to 30% too narrow, by our tests."], "caution": "Some of these results are doubtful; see the notes after them.", "structure": {"cell": {"a": 4.969, "c": 9.096}, "sites": [["Mg", "2b", 0, 0, 0], ["Ge", "2c", "1/3", "2/3", 0.25], ["Te", "2d", "2/3", "1/3", 0.25], ["O", "12i", 0.0045, 0.359, 0.1354]], "relaxed_in": "r²SCAN", "starting_structure": "a calculated one from the Alexandria database"}, "values": {"host_band_gap_eV": 4.73, "stable_charges": null, "transition_levels": [{"charges": "0/-1", "above_valence_band_eV": null, "below_conduction_band_eV": null}, {"charges": "-1/-2", "above_valence_band_eV": 1.73, "below_conduction_band_eV": 3.0, "kind": "hole localised at the defect"}], "formation_energy_with_fermi_level_at_valence_band_top_eV": {"+3": 3.35, "+2": 3.89, "0": null, "-1": 7.08, "-2": 8.81}, "formation_energy_with_fermi_level_in_mid_gap_eV": 4.08, "growth_for_these_energies": {"chemical_potentials_from_elements_at_0_K_eV": {"Mg": -5.34}, "in_equilibrium_with": ["solid GeO₂ from the Materials Project", "solid Mg₃TeO₆ from the Materials Project", "solid Mg₂Te₃O₈ from the Materials Project"]}, "unpaired_electrons": {"-1": 1, "-2": 0}, "capture_of_a_carrier": {"charge_before": -1, "captures": "electron", "zero_phonon_line_eV": 3.0, "relaxation_energy_eV": 1.26, "mean_phonon_energy_meV": 68, "huang_rhys_factor": 18.5, "classical_barrier_to_nonradiative_capture_eV": 0.6, "emission_peak_if_radiative_eV": 1.74, "emission_width_at_300_K_eV": 0.74}}, "ground_state": {"method": "r²SCAN", "program": "our DFT code", "energy_above_hull_meV_per_atom": 0, "magnetic_order": "none"}, "notes_on_the_results": {"notes": ["Aligned by the mean electrostatic potential, HSE06's valence-band top lies 0.92 eV below r²SCAN's, and its conduction-band bottom 0.32 eV above r²SCAN's, whose gap is 3.49 eV with the supercell's settings. These values leave out spin–orbit coupling, which hardly changes the ground state's gap. Unless it is said below, a deep level stays put while those edges move, so its depth changes by that edge's shift.", "The level (0/−1) isn't given: a further hole may well be held like the one before it, but this method can't show how deeply. At the level (−1/−2) the hole is localised on a single O (one with 1 Ge and 1 Te neighbours). Its energy is taken from the orbital that it empties, in the distorted cell with that orbital filled, since r²SCAN would spread it out, and moves with the valence-band top from r²SCAN to HSE06.", "At a charge of −2, its 6 nearest O (at first 2.16 Å away) move about 0.05 Å outwards. At a charge of +2, with two unpaired electrons and 80% of the atoms' spin on two O, one O atom nearby moves 2.3 Å, into the empty site, and then has 1 O at 1.26 Å. At a charge of +3, with one unpaired electron and 76% of the atoms' spin on two O, one O atom nearby moves 2.7 Å, into the empty site, and then has 2 O at 1.30 to 1.49 Å. At a charge of −1 the defect has the localised hole. 78% of its orbital is on one O. The O's bond to Ge, of 1.85 Å, lengthens by 0.12 Å, and its bond to Te, of 1.88 Å, lengthens by 0.13 Å.", "At a charge of +4 it or the atoms near it can rearrange, but the best such structure that was found didn't come out stable: one O atom nearby moves 2.2 Å, into the empty site, and then has 2 O at 1.31 to 1.50 Å, while one other O atom moves 1.7 Å towards the site, and 4 atoms have between them formed 3 O–O bonds of 1.31 to 1.51 Å.", "By these energies the crystal can't form from O₂ at 1000 K and 1 bar (−1.10 eV for O), so the growth that needs the least of that gas is taken, whether or not it is the best.", "At a charge of −1 the defect can capture an electron from the conduction-band bottom, which frees 3.00 eV. The atoms then move, by 1.7 amu^½ Å in mass-weighted distance, and give 1.26 eV to phonons, so the emission peaks at 1.74 eV. Of that relaxation, 0.40 eV is the correction for the cell's size, mostly for the ions' polarisation beyond it. The motion and its forces are only those within the cell. By the forces that set off that motion, the phonons' mean energy is 68 meV, and so the Huang–Rhys factor is 18. That makes the band 0.69 eV wide at half its height in the cold, and 0.74 eV at 300 K. The two states' parabolas cross 0.60 eV up, which is the classical barrier to capture without light. Any error in HSE06's gap passes into these energies. Stiff modes rule the phonons' mean energy, so the Huang–Rhys factor is a lower bound. The electron is taken from its band's edge, though by this method it first traps itself in this crystal, by perhaps 0.22 eV, which would lower the zero-phonon line by as much. In our tests in GaN, this method's emission peaks were 0.15 to 0.9 eV too low.", "Where this defect's charge is +4, +3, +2 or +1, an atom has left its site, or a carrier lies some way off, so the defect has no clear centre. The size correction's point charge is then put at whichever of several places, among the defect's parts, makes the correction largest. One point charge describes so extended a defect only roughly, so those energies and their levels are less sure.", "These further numbers aren't settled. A state at a charge of 0 isn't counted, since this method can't put a further, loosely held hole on the same footing as the trapped first one. If it is counted, then by r²SCAN's own states, at +4, +3, +2, +1, 0, −1 and −2, without the trapped one, (+2/0) lies 1.09 eV above the valence-band top, and (0/−1) lies 1.23 eV above the valence-band top.", "With the Fermi level at the valence-band top, Ge on Mg's site and a distant vacancy of Ge together cost 1.3 eV less, so there this vacancy may turn into such a pair. By this method a hole also traps itself in the perfect crystal, by 0.76 eV, so no more than the rest of its depth binds it to the defect. Whether a charge more positive than 0 is stable isn't known, since that turns on an energy that this method can't give.", "These numbers aren't settled, and are only for information. The charges that came out stable are +3, +2, −1 and −2. Counted from the valence-band top, the runs put the level (+3/+2) at 0.54 eV and the level (+2/−1) at 1.06 eV.", "With the Fermi level less than 0.32 eV below the conduction-band bottom its energy is below zero, so it would form until it had pushed the Fermi level back.", "At one or more charges, the potentials at the distant atoms, on which the correction for the supercell's size is aligned, disagree among themselves. So that correction is unusually uncertain there, and the values that it's likeliest to spoil aren't given."]}, "run_times": {"this_property": ["Our DFT code, r²SCAN single point (18 atoms, 75 k-points): 8 s on 4 vCPUs (Intel Xeon Platinum 8488C).", "Our DFT code, HSE06 single point with band energies (18 atoms, 32 k-points, bands at 3 k-points): 45 s on 16 vCPUs (Intel Xeon Platinum 8488C).", "Our DFT code, r²SCAN single point with band energies (18 atoms, 144 k-points, bands at 4 k-points): 15 s on 4 vCPUs (Intel Xeon 6975P-C).", "Our DFT code, r²SCAN DFPT Γ-point phonons, permittivity and Born charges with their ground state (18 atoms, 75 k-points, further k-points of its own for the field's response): 29 s on 16 vCPUs (AMD EPYC).", "pydefect, finite-size charge corrections, 57 runs: 2 to 5 s each on 4 vCPUs, summing to 2.3 min.", "Its runs, timed or not, include those on the perfect crystal, and any on an element, but not those behind its hull of competing phases."]}}